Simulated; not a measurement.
{"formula": "LiCu3MnS4", "space_group": "P-43m", "property": "magnetocrystalline anisotropy and orbital moments", "method": {"name": "r²SCAN with spin–orbit coupling, by second variation with a local stand-in for r²SCAN's exchange–correlation kernel in the spins' response", "program": "dft", "known_error": "We haven't tested its orbital moments against measurements."}, "notes": ["Orbital moments are means over a site's atoms, within atomic spheres, in second variation, and positive where parallel to the atom's spin.", "The finest k-mesh has 256 points, with 96 empty bands and a smearing of 0.1 eV.", "The remaining notes are on the crystal's structure and ground state.", "r²SCAN can give a metal moments that are too large, or that the real one lacks, and can choose the wrong order."], "caution": "The crystal's structure or ground state is in some doubt; see the notes after the results.", "values": {"anisotropy_constant_MJ_per_m3": null, "spin_magnetisation_T": 0.22, "orbital_moments_μB": {"spins along a": {"Cu": 0.019, "Mn": -0.019, "S": -0.003}}}, "structure": {"cell": {"a": 5.429}, "sites": [["Li", "1a", 0, 0, 0], ["Cu", "3c", 0, 0.5, 0.5], ["Mn", "1b", 0.5, 0.5, 0.5], ["S", "4e", 0.2591, 0.2591, 0.2591]], "relaxed_in": "r²SCAN", "starting_structure": "a calculated one from the Open Quantum Materials Database"}, "ground_state": {"method": "r²SCAN", "program": "dft", "energy_above_hull_meV_per_atom": 33, "magnetic_order": "ferromagnetic"}, "notes_on_the_results": {"notes": ["Spin–orbit coupling is added to the collinear state by second variation. In r²SCAN the spin moments within atomic spheres are Cu −0.13, Mn 3.31, S −0.06 μB.", "The crystal and its order are cubic, so to second order in the coupling no direction is favoured. The fourth-order constant that is left isn't calculated. In a metal it is usually some hundredths of a MJ/m³, but can be much more where an atom has a large orbital moment.", "The remaining notes are on the crystal's structure and ground state.", "The Mn ions lie on a symmetry axis and, by a rough count from the net moment, may have their d level partly filled. Uniform strains that split it led to no clearly lower state, but no run started from a Jahn–Teller distortion that alternates from ion to ion. So r²SCAN could have missed a gap that needs such a distortion, or an order of the orbitals or charges."]}, "run_times": {"this_property": ["r²SCAN single point with force-theorem magnetic anisotropy (9 atoms, 256 k-points, spin-polarised): 85 s on 4 vCPUs (Intel Xeon)."]}}